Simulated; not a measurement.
{"formula": "As2O3", "space_group": "P2_1/c", "property": "orbital make-up of the electronic states", "method": {"name": "r²SCAN+rVV10, with Löwdin's projections of the states", "program": "our DFT code", "known_error": "In our tests on 61 crystals, our DFT code and VASP agreed within 0.05 eV on a centre and 1 point on a share nine times in ten, but another choice of orbitals often changes a share by 10 to 60% of itself, and typically moves a centre by 0.1 eV, or by 0.3 for an early metal's d and 0.7 for a metal's p."}, "notes": ["Our DFT code projects the states on free atoms' orbitals, made orthogonal by Löwdin's method, and our own script averages over energy, so counts and shares are approximate.", "A shell's centre is the mean energy of the middle 80% of its filled states, over all its element's atoms, and its marks are the means around their 10% and 90% points. Its count includes its share of the bonds, so a formally empty shell has one too.", "What a shell has below the lowest energy that is counted, as in the 2s bands of N, O and F, is left out, so its count can be short.", "Energies are from the valence-band top, and states are counted down to −12 eV, or −17 for As 4s. A shell may have gaps between its marks, so its centre is a mean and needn't be a level. Weight in a distant band can pull a mark far out, and the centre too.", "The shares of the highest filled and the lowest empty state are means over any states that are degenerate with them. Those within 0.3 eV can differ, since a flatter band nearby can outweigh that state.", "The rest of the states lies in shells that aren't named, such as most elements' outer s, or in no orbital, as between the atoms.", "The remaining notes are on the crystal's structure and ground state.", "The gap in r²SCAN+rVV10 is typically 20 to 30% too narrow, by our tests."], "values": {"filled_shells": {"As 4s": {"electrons_per_atom": 1.4, "centre_eV": -6.78, "lower_mark_eV": -11.2, "upper_mark_eV": -0.5}, "As 4p": {"electrons_per_atom": 1.7, "centre_eV": -3.67, "lower_mark_eV": -6.9, "upper_mark_eV": -0.4}, "O 2p": {"electrons_per_atom": 4.9, "centre_eV": -3.25, "lower_mark_eV": -8.0, "upper_mark_eV": -0.8}}, "shares_within_0.3_eV_of_the_valence_band_top_percent": {"O 2p": 52, "As 4p": 26, "As 4s": 20, "the rest": 2}, "shares_within_0.3_eV_of_the_conduction_band_bottom_percent": {"As 4p": 66, "O 2p": 12, "As 4s": 2, "the rest": 19}, "shares_of_the_highest_filled_state_percent": {"O 2p": 47, "As 4p": 32, "As 4s": 19, "the rest": 2}, "shares_of_the_lowest_empty_state_percent": {"As 4p": 67, "O 2p": 10, "As 4s": 3, "the rest": 19}}, "structure": {"cell": {"a": 4.525, "b": 12.844, "c": 6.68, "beta": 127.92}, "sites": [["As", "4e", 0.1551, 0.1481, 0.1493], ["As", "4e", 0.2852, 0.099, 0.7413], ["O", "4e", -0.0006, 0.5997, 0.6564], ["O", "4e", 0.1408, 0.2176, 0.5678], ["O", "4e", 0.3129, 0.6399, 0.4491]], "relaxed_in": "r²SCAN+rVV10", "starting_structure": "a measured one from the Crystallography Open Database"}, "ground_state": {"method": "r²SCAN+rVV10", "program": "our DFT code", "energy_above_hull_meV_per_atom": 0, "magnetic_order": "none"}, "run_times": {"this_property": ["Our DFT code, r²SCAN+rVV10 single point with density of states (20 atoms, 90 k-points, 660-point k-mesh for the density of states): 41 s on 16 vCPUs (AMD EPYC)."]}}